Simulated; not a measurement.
{"formula": "Th7Os3", "space_group": "P6_3mc", "property": "optical response and colour of a metal", "method": {"name": "r²SCAN", "program": "dft", "known_error": "In our tests on 21 metals, its reflectance near 633 nm missed the measured one by 4 percentage points in the median, but by 19 to 28 in copper, TiN and AuAl₂, and in an earlier test by 38 in VN."}, "notes": ["The spectrum is that of independent particles, without local fields or spin–orbit coupling. The free electrons' damping isn't calculated, but taken as 0.1 eV. The transitions between bands are smeared by 0.1 eV, and their lifetimes, which would smooth peaks and dips, are left out.", "A reflectance is a flat surface's at normal incidence, and the colour is that of its mirror reflection in daylight. They and ε are means over polarisations. The film is free-standing and has that mean ε, and the sunlight is AM1.5G. The sphere is far smaller than the wavelength, and a value for a range is a mean over photon energy.", "The lowest plasmon is taken as the first energy at which ε₁ rises through zero with an ε₂ under 2, or under 5 if that zero is sharp. The strongest peak of energy loss can lie far higher. Over 8 eV ε₁ often grazes zero, so the plasmon can be many eV wide, and another zero could have counted. Its energy hasn't been tested against measurement."], "structure": {"cell": {"a": 9.989, "c": 6.381}, "sites": [["Th", "2b", "1/3", "2/3", 0], ["Th", "6c", 0.126, 0.874, 0.2247], ["Th", "6c", 0.461, 0.539, 0.521], ["Os", "6c", 0.1867, 0.8133, 0.7653]], "relaxed_in": "r²SCAN", "starting_structure": "a calculated one from the Materials Project"}, "values": {"unscreened_plasma_energy_of_free_electrons_eV": 1.96, "least_unscreened_plasma_energy_over_polarisations_eV": 1.9, "polarisation_of_plasmon_and_onset": "none, as they are those of the mean ε", "lowest_plasmon_eV": 13.23, "interband_onset_eV": null, "reflectance_percent": {"450 nm": 59, "550 nm": 63, "633 nm": 65, "650 nm": 66}, "permittivity_at_633_nm": {"ε1": -9.2, "ε2": 26}, "interband_ε2": {"0.5 eV": 145, "0.75 eV": 91, "1 eV": 71, "1.25 eV": 52, "1.5 eV": 40, "2 eV": 26, "3 eV": 16, "5 eV": 10}, "plasmonic_quality_−ε1/ε2_at_633_nm": 0.35, "colour_CIELAB": {"L*": 83, "a*": 0, "b*": 4, "C*": 4}, "sunlight_absorbed_by_an_opaque_piece_percent": 33, "daylight_through_a_10_nm_film_percent": 18, "width_of_hyperbolic_range_eV": 0.0, "absorption_of_a_small_sphere_in_water_um2_per_um3": {"400 to 700 nm": 13, "700 to 1350 nm": 3.1}, "mean_interband_ε2_from_800_to_2500_nm": 74}, "ground_state": {"method": "r²SCAN", "program": "dft", "energy_above_hull_meV_per_atom": 0, "magnetic_order": "none"}, "notes_on_the_results": {"notes": ["The free electrons' plasma energy is 1.96 eV (2.0 across c and 1.9 along c). With the transitions between bands, the lowest plasmon lies at 13.23 eV, where the mean ε₁ rises through zero and ε₂, with the free electrons' part, is 0.76.", "The mean ε₂ of the transitions between bands is already over 1 at 0.3 eV, the lowest energy that is looked at, so no onset is given. A clear window, in which it stays under 1 just above the plasmon, is looked for only where the plasmon lies under 5 eV.", "At 633 nm, depending on the polarisation, it reflects 66% across c and 62% along c, a contrast of 4 points.", "The absorption of a small sphere of it in water has no strong, clear peak between 0.5 and 5 eV, but rises to 52 μm² per μm³ by 5 eV. The sphere's plasmon needs ε₁ near −3.5 and a small ε₂.", "From 0.32 eV to 0.55 eV, ε₁ is negative for one polarisation and positive for another, and that is the widest of several such stretches. But to count as hyperbolic it has to be larger in size than ε₂ in both, and no such range is 0.05 eV wide. Within that stretch it comes nearest at 0.39 eV, where ε is −26 + 227i across c and 20 + 157i along c."]}, "run_times": {"this_property": ["r²SCAN single point with independent-particle optics (20 atoms, 175 k-points, 481 bands, k·p interpolation between the k-points): 2.7 min on 16 vCPUs (AMD EPYC)."]}}